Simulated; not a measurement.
{"property": "binding energies and charge levels of a defect pair", "host": "crystalline InGaZnO₄, with Ga and Zn ordered in rows", "formula": "InGaZnO4", "space_group": "P2/m", "defect": "Si on a site of Ga next to Sn on a site of In", "symbol": "Si_Ga–Sn_In", "method": "The defects' values and the gaps are calculated by DFT, and not measured. The main ones are the hybrid HSE06's, with PBE0's and r²SCAN's beside them where those were obtained. The program is the DFT code, a plane-wave PAW code, at 420 eV, with one mean-value k-point in each supercell. In every functional the cell is held at r²SCAN's lattice, and the host's sites and the distances between them are r²SCAN's. At each charge r²SCAN relaxed many starts in the small cell (sites, bonds made or broken, spins and random moves), and the best of those in the main cell. HSE06 then relaxed the best few at the charges that might be stable, with further starts where a carrier might settle on one atom. PBE0, whose gap is wider, relaxed HSE06's lowest states again. Charged cells have Kumagai and Oba's correction (Phys. Rev. B 89, 195205), by our own code, with the static permittivity. Band edges are the perfect crystal's in the same functional, a hybrid's from a coarse mesh plus r²SCAN's change to a fine one, and they aren't shifted to the measured gap. As a check of the size, r²SCAN's lowest structures were relaxed again in the large cell. There is no spin–orbit coupling, dispersion term or vibrational energy. Each run's spin is collinear and fixed. Open shells with no net spin were tried only on dangling bonds in a covalent crystal, or where some moments had turned over by themselves. Holes on separate anions were mostly tried only with parallel spins, so their net spin is undecided.", "known_error": "Against 60 measured levels of pairs, most of them in Si and none a deep one in an oxide, this method's HSE06 missed by 0.09 eV on average and by at most 0.42, so close levels or spins may be in the wrong order, and 14 of the 60 came out metastable or at or beyond a band's edge. Against 18 measured binding energies HSE06 missed by 0.21 eV on average and by at most 0.74, nearly always binding too strongly. Other functionals' values weren't checked against measurements. Levels in wide-gap oxides and nitrides are probably less sure, since they move with the share of exact exchange. The large cell moved about 95% of r²SCAN's levels and bindings by 0.09 eV or less, though it tends to move a layered host's further. Searching 61 defects again, with three times the random moves, found a lower state in HSE06 for 5 of them, by 0.2 to 0.5 eV, and at 7 of 183 stable charges.", "definitions": "The two parts are nearest neighbours of their kinds of site, and an interstitial lies beside its partner or on an atom beside it. A binding energy is the separate parts' energy less the pair's, so it's positive where they attract. At a fixed charge the parts share it in the cheapest way that their counted states allow, which may leave a hole (h⁺) or an electron (e⁻) to the crystal. At a given Fermi level each has its own stable charge, and electrons come and go at that level. A neutral defect is the lowest of its neutral state and its charged ones with their carriers given to the crystal, at the band's edge or self-trapped. Each charge has the lowest sites, shape and spin that were found for it, so a level may join states on unlike sites. Levels are thermodynamic. Stable charges, structures and unlabelled values are HSE06's. A level at or just beyond an edge is of a localised state, and may lie inside the real gap, above all where HSE06's is too narrow. Another functional's values are for the same charges, from its own valence band, and may lie outside its own gap. They're left out where no such state was obtained in it, or its lowest isn't counted. A state isn't counted if a carrier has over 30% of its weight spread on the far half of the atoms, so shallow, hydrogen-like levels are missing, and such a donor or acceptor shows as charged across the gap. Nor is one in which the host breaks down at an extreme charge, by joining its anions with more holes than the parts bring or by further atoms leaving their sites, though most that have a milder charge's shape do count, as do most pairs with v_O at +2. Such states weren't searched in full. A state's energy is its cell's less the perfect cell's, with its electrons exchanged at the valence band's top and no reservoir for its atoms. Its nearest atoms are in Å from its middle. An atom's moment is the spin in its share of the cell, which can be a neighbour's dangling bond's. A small v is a vacancy.", "notes_with_values_in_HSE06_unless_they_name_another_method": [], "band_gap_eV": {"HSE06": 2.98, "PBE0": 3.68, "r2SCAN": 1.78}, "binding_energies": {"at_fixed_charge": [{"reaction": "Si_Ga(+1) + Sn_In(+1) → Si_Ga–Sn_In(+2)", "binding_eV": {"HSE06": -0.38, "PBE0": -0.38, "r2SCAN": -0.38, "r2SCAN_in_the_large_cell": -0.36}}], "by_fermi_level_in_HSE06": [{"fermi_level": "the valence band's top", "reaction": "Si_Ga(+1) + Sn_In(+1) → Si_Ga–Sn_In(+2)", "binding_eV": {"HSE06": -0.38}}, {"fermi_level": "mid-gap", "reaction": "Si_Ga(+1) + Sn_In(+1) → Si_Ga–Sn_In(+2)", "binding_eV": {"HSE06": -0.38}}, {"fermi_level": "the conduction band's bottom", "reaction": "Si_Ga(+1) + Sn_In(+1) → Si_Ga–Sn_In(+2)", "binding_eV": {"HSE06": -0.38}}], "between_neutral_defects_in_HSE06": {"binding_eV": {"HSE06": -0.38}, "with_their_carriers_in_the_crystal": ["Si_Ga–Sn_In(+2)", "Si_Ga(+1)", "Sn_In(+1)"]}, "further_apart_in_r2SCAN": {"charge": 2, "about": "Some pairings beyond nearest neighbours, on the nearest pair's kinds of site, each relaxed once at its spin, with no search. A negative energy means that it's bound more strongly.", "pairings": [{"sites_apart_Å": 4.9, "energy_above_the_nearest_pair_eV": {"r2SCAN": -0.1}}, {"sites_apart_Å": 4.9, "energy_above_the_nearest_pair_eV": {"r2SCAN": -0.09}}, {"sites_apart_Å": 4.91, "energy_above_the_nearest_pair_eV": {"r2SCAN": -0.08}}]}}, "stable_charges_in_HSE06": [2], "charge_transition_levels": [], "parts_alone": {"Si_Ga": {"stable_charges_in_HSE06": [1], "charge_transition_levels": []}, "Sn_In": {"stable_charges_in_HSE06": [1], "charge_transition_levels": []}}, "states": [{"method": "HSE06", "charge": 2, "stable_for_fermi_levels_eV": [0.0, 2.98], "net_spin_μB": 0, "structure": "One Si lies on a 5-fold site of Ga, with 4 O at 1.63 to 1.70 Å. One Sn lies on a 6-fold site of In, with 6 O at 2.06 to 2.20 Å. Those two atoms are 3.43 Å apart.", "energy_eV": {"HSE06": 2713.677}, "of_which_Kumagai_Oba_correction_eV": 0.494, "nearest_atoms": ["Si -0.83 -0.48 -1.43", "Sn 0.83 0.48 1.43", "O 0.54 0.32 -1.82", "O -2.23 0.34 -1.77", "O -0.82 -2.10 -1.77", "O -0.79 -0.46 0.27", "O -0.79 1.33 2.37", "O 2.38 -0.42 0.39", "O 0.76 -1.36 2.37", "O 0.83 2.27 0.40", "O 2.38 1.38 2.50", "O -0.82 -0.47 -4.01"], "next_state_found": {"method": "HSE06", "higher_by_eV": {"HSE06": 0.03}, "net_spin_μB": 0, "structure": "One Sn lies on a 6-fold site of In, with 6 O at 2.05 to 2.15 Å. One Si lies on a 5-fold site of Ga, with 4 O at 1.63 to 1.70 Å. Those two atoms are 3.43 Å apart."}}], "search": {"charges_tried": [0, 1, 2], "r2SCAN_relaxations_in_the_small_cell": 157, "r2SCAN_relaxations_in_the_main_cell": 5, "HSE06_relaxations": 2}, "host_crystal": {"lattice": "relaxed in r²SCAN", "primitive_cell_Å": ["6.6339 0.0247 0.0277", "-1.6478 2.8541 0.0000", "1.6985 0.9806 8.6079"], "atoms_Å": ["Ga 1.6543 2.8578 0.0470", "In 1.6927 2.8800 5.5759", "Ga 0.0327 1.9216 2.4968", "O 1.6350 2.8467 2.2002", "O 0.0520 1.9327 0.3436", "O 6.6606 1.9428 4.4664", "O 5.0066 0.9878 6.7130", "Zn 1.6929 0.9774 8.5639", "In 5.0097 2.8923 5.5897", "Zn 3.3403 1.9285 2.5878", "O 5.0529 2.9173 2.3209", "O 3.2680 1.8868 0.2505", "O 3.3670 1.9440 4.5695", "O 1.6662 0.9620 6.5822"], "static_permittivity_in_r2SCAN_xx_yy_zz": [9.2, 9.1, 17.2], "supercells": {"small": {"atoms": 84, "nearest_image_Å": 9.9}, "main": {"atoms": 168, "nearest_image_Å": 13.2, "matrix": [[-2, -3, 1], [0, 3, -1], [-1, -3, -1]], "k_point": [0.147, 0.187, -0.292]}, "large": {"atoms": 336, "nearest_image_Å": 17.3}}}, "run_times": ["search of many r²SCAN relaxations, four at a time, in the small cell, 7 runs (84 atoms): 496 to 1,531 s each on 16 vCPUs (AMD EPYC, Intel Xeon).", "r²SCAN relaxation, in the main cell, 9 runs: 81 to 151 s each on 8 vCPUs (AMD EPYC).", "HSE06 band edges, in the primitive cell (14 atoms): 20 s on 32 vCPUs (AMD EPYC).", "r²SCAN band edges, in the primitive cell, 2 runs (14 atoms): 8 to 75 s each on 32 vCPUs (AMD EPYC).", "HSE06 relaxation, in the main cell, 3 runs: 7 to 8 s each on one H100.", "r²SCAN relaxation, in the large cell: 64 s on 32 vCPUs (AMD EPYC).", "r²SCAN relaxation, in the large cell: 8 s on one H100.", "PBE0 relaxation, in the main cell, 2 runs: 7 s each on one H100.", "PBE0 band edges, in the primitive cell (14 atoms): 19 s on 32 vCPUs (AMD EPYC)."]}